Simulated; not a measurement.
{"formula": "RbH2PO4", "space_group": "P2_1/c", "property": "electric field gradients and quadrupole couplings", "method": {"name": "r²SCAN", "program": "dft", "known_error": "In our tests on 74 crystals, 83 quadrupole couplings of various elements lay typically 10% from the measured ones, and within 25% four times in five, though small ones can be far off."}, "notes": ["The gradients are for atoms at rest. Vzz is the tensor's principal value of largest size. A coupling is the size of eQVzz/h, for the isotope's tabulated quadrupole moment Q (Stone, IAEA, INDC(NDS)-0833, 2021). A site's number counts its element's sites in the structure's order.", "Our tests had no ²H. Where water or a CH₃, NH₃ or NH₄ group turns, a measured coupling is an average, and can be far smaller.", "The remaining notes are on the crystal's structure and ground state.", "The gap in r²SCAN is typically 20 to 30% too narrow, by our tests."], "caution": "Some of these results are doubtful; see the notes after them.", "structure": {"cell": {"a": 7.604, "b": 6.19, "c": 9.521, "beta": 108.13}, "sites": [["Rb", "4e", 0.2694, 0.2351, 0.2905], ["H", "2a", 0, 0, 0], ["H", "2c", 0, 0, 0.5], ["H", "4e", 0.3567, 0.7264, 0.3335], ["P", "4e", 0.2365, 0.7458, 0.0188], ["O", "4e", 0.0821, 0.5923, 0.9289], ["O", "4e", 0.1601, 0.5211, 0.5084], ["O", "4e", 0.3254, 0.6689, 0.1751], ["O", "4e", 0.3943, 0.7439, 0.9439]], "relaxed_in": "r²SCAN", "starting_structure": "a calculated one from the Materials Project"}, "values": {"sites": {"Rb": {"Vzz_1e21_V_per_m2": -1.51, "asymmetry": 0.17, "Vzz_axis": "at 16° to its shortest bond (to O)", "isotope": "87Rb", "quadrupole_coupling_size_MHz": 4.87, "highest_NQR_line_MHz": 2.45}, "H1": {"Vzz_1e21_V_per_m2": 0.42, "asymmetry": 0.61, "isotope": "2H", "quadrupole_coupling_size_MHz": 0.029, "highest_NQR_line_MHz": 0.026}, "H2": {"Vzz_1e21_V_per_m2": 0.48, "asymmetry": 0.59, "isotope": "2H", "quadrupole_coupling_size_MHz": 0.033, "highest_NQR_line_MHz": 0.03}, "H3": {"Vzz_1e21_V_per_m2": 2.21, "asymmetry": 0.09, "isotope": "2H", "quadrupole_coupling_size_MHz": 0.152, "highest_NQR_line_MHz": 0.118}, "P": {"Vzz_1e21_V_per_m2": -2.37, "asymmetry": 0.91}, "O1": {"Vzz_1e21_V_per_m2": 8.95, "asymmetry": 0.66, "isotope": "17O", "quadrupole_coupling_size_MHz": 5.54, "highest_NQR_line_MHz": 1.55}, "O2": {"Vzz_1e21_V_per_m2": 9.24, "asymmetry": 0.53, "isotope": "17O", "quadrupole_coupling_size_MHz": 5.72, "highest_NQR_line_MHz": 1.64}, "O3": {"Vzz_1e21_V_per_m2": 8.74, "asymmetry": 0.04, "isotope": "17O", "quadrupole_coupling_size_MHz": 5.41, "highest_NQR_line_MHz": 1.62}, "O4": {"Vzz_1e21_V_per_m2": 11.2, "asymmetry": 0.75, "isotope": "17O", "quadrupole_coupling_size_MHz": 6.92, "highest_NQR_line_MHz": 1.91}}}, "ground_state": {"method": "r²SCAN", "program": "dft", "energy_above_hull_meV_per_atom": 9, "magnetic_order": "none"}, "notes_on_the_results": {"notes": ["Where the asymmetry is near 1, Vzz's sign and axis say little.", "The remaining notes are on the crystal's structure and ground state.", "The crystal lies 9 meV per atom above another structure of this formula, one from the Materials Project in space group Fdd2."]}, "run_times": {"this_property": ["r²SCAN single point with electric field gradients (32 atoms, 100 k-points): 10 s on 16 vCPUs (AMD EPYC)."]}}